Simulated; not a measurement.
{"material": "amorphous Ga₆₅Al₂₉Sn₆ oxide", "family": "amorphous oxide semiconductors", "design": {"base": "Ga", "second": "Al", "second_percent": 29, "third": "Sn", "third_percent": 6, "fourth": null, "fourth_percent": 0}, "nominal_atomic_percent": {"Al": 11.46, "Ga": 25.69, "O": 60.47, "Sn": 2.37}, "method": "One cell of this glass, which learned potentials quenched from the melt and DFT then relaxed. One cell's values scatter about the glass's. Springs kept the hot anions from pairing. So fast a quench leaves more disorder than a real glass has, and the composition may really crystallise or unmix. VASP then calculated the cells in r²SCAN+rVV10 at one k-point, without spin. A cell counts as relaxed if no force is over 0.15 eV/Å. A learned potential proposes how the ions follow a strain or a field, and directions in which it slides are pinned. That can leave one cell's modulus a fifth too high. The moduli are Voigt's averages, an upper bound. Neighbours are counted within 1.32 times the cation's usual distance to its three nearest anions, and their means are over the cations. The mean bond length averages each kind of bond's median. The formation energy is from the elements' crystals and molecules, whose runs had their own cutoff and k-meshes, with no correction. The electrons' responses are plain r²SCAN's. The spectrum is of independent electrons on a finer mesh, with the empty bands raised by HSE06's shift. Tauc's line is fitted where α is 30,000 to 200,000 per cm, and no gap is given where it ends well below the cells' lowest transitions. The index is at 633 nm, from ε∞ in a finite field, with that spectrum's dispersion.", "check_against_measurements": {"summary": "Against measurements on dense films and bulk glasses of oxides and oxynitrides, this method's mean error, and its root-mean-square error in a change, were: density 1% low and 5% (45 cases); Young's modulus 18% low and 21% (29 cases); index 1% high and 3% (34 cases); dielectric constant κ 3% low and 37% (76 cases); Tauc gap 13% low and 23% (31 cases, and 1 with no value). Over amorphous materials of all sorts, they were 1% high and 2% for 50 bond lengths, and 1% high and 13% for 53 coordination numbers. No formation energy or thermal conductivity was compared.", "properties": {"density": {"bar": "met", "least_change_taken_as_resolved": "12%"}, "Young's modulus": {"bar": "missed, with an error in a change of 21% (23% among films), against a bar of 11% and 64% for predicting no change", "least_change_taken_as_resolved": "26%"}, "refractive index": {"bar": "missed, with an error in a change of 4.1% among films, against a bar of 3.5% and 19% for predicting no change", "least_change_taken_as_resolved": "7%"}, "dielectric constant κ": {"bar": "missed, with an error in a change of 37% (45% among films), against a bar of 15% and 90% for predicting no change", "least_change_taken_as_resolved": "57%"}, "mean bond length": {"bar": "missed, with an error in a change of 2.7% among films, against a bar of 2% and 22% for predicting no change", "least_change_taken_as_resolved": "4%"}, "mean coordination number": {"bar": "missed, with an error in a change of 13% (15% among films), against a bar of 10% and 69% for predicting no change", "least_change_taken_as_resolved": "17%"}}}, "atoms_in_the_cell": {"Al": 11, "Ga": 25, "O": 60, "Sn": 3}, "density_g_per_cm3": 4.812, "youngs_modulus_gpa": 120.133, "mean_coordination": 4.615, "mean_bond_length_angstrom": 1.894, "formation_energy_ev_per_atom": -2.293, "bulk_modulus_gpa": 111.54, "shear_modulus_gpa": 45.488, "failures": [], "structure_from_the_learned_potential": {"cubic_cell_side_angstrom": 10.535, "positions_angstrom": {"Al": [[6.784, 0.031, 4.386], [6.979, 8.986, 1.368], [7.944, 1.574, 1.681], [0.146, 7.968, 8.651], [5.158, 1.844, 2.507], [3.792, 9.982, 1.112], [8.45, 7.252, 3.792], [4.26, 4.522, 0.668], [6.119, 0.201, 7.276], [0.347, 0.641, 1.723], [7.95, 6.851, 9.798]], "Ga": [[1.727, 3.379, 2.887], [9.407, 2.659, 9.595], [2.6, 10.264, 3.671], [0.061, 6.482, 5.739], [4.139, 4.489, 3.849], [6.536, 7.994, 6.33], [9.323, 9.764, 10.225], [9.055, 9.165, 6.238], [5.636, 2.944, 5.714], [10.471, 5.519, 10.526], [9.898, 0.674, 4.338], [6.107, 2.376, 9.878], [1.302, 8.295, 0.87], [4.973, 7.434, 0.255], [7.402, 4.946, 1.724], [2.507, 6.712, 8.846], [7.218, 4.728, 7.861], [4.035, 3.932, 8.134], [9.089, 4.014, 3.794], [2.999, 9.531, 6.423], [0.894, 6.173, 3.183], [2.519, 2.237, 5.986], [0.417, 0.6, 7.646], [4.698, 8.174, 3.641], [3.844, 10.428, 8.891]], "O": [[4.652, 4.625, 5.648], [1.611, 1.976, 1.769], [9.724, 4.868, 5.597], [0.638, 6.176, 8.95], [10.213, 7.252, 4.016], [7.826, 10.365, 0.614], [4.32, 9.12, 10.164], [9.353, 7.864, 9.889], [6.236, 1.107, 5.731], [3.212, 4.364, 2.154], [0.316, 3.715, 10.369], [5.776, 3.962, 8.887], [3.955, 0.557, 2.543], [5.181, 7.017, 6.808], [2.536, 7.785, 7.114], [1.746, 6.062, 4.905], [5.267, 2.99, 3.81], [3.735, 6.191, 10.291], [2.561, 3.327, 4.48], [0.874, 0.153, 3.382], [1.706, 8.288, 9.62], [7.383, 6.453, 8.229], [3.149, 0.752, 10.433], [0.014, 9.564, 1.072], [0.104, 1.234, 10.333], [5.919, 9.049, 4.694], [3.014, 5.335, 7.653], [7.256, 3.617, 6.397], [0.892, 6.543, 1.361], [7.923, 3.296, 2.404], [6.73, 7.84, 0.013], [8.438, 10.137, 4.629], [0.228, 4.43, 2.928], [4.284, 6.413, 3.887], [10.233, 7.77, 6.94], [5.203, 2.736, 0.953], [4.634, 9.789, 7.3], [4.098, 2.505, 6.978], [9.464, 2.445, 4.815], [10.127, 9.728, 8.574], [2.849, 0.575, 5.319], [5.186, 8.707, 1.886], [2.242, 0.098, 7.872], [7.834, 2.358, 0.01], [1.003, 2.459, 7.041], [3.269, 3.611, 9.865], [8.582, 5.538, 0.338], [9.433, 1.216, 2.45], [8.935, 4.121, 8.43], [3.178, 8.739, 4.607], [9.313, 1.627, 7.985], [6.621, 0.83, 2.75], [8.104, 7.569, 5.485], [7.852, 8.222, 2.563], [2.566, 9.037, 1.945], [7.379, 9.475, 7.183], [8.08, 5.576, 3.357], [10.473, 10.411, 6.002], [5.72, 5.456, 1.181], [5.663, 0.967, 8.83]], "Sn": [[1.845, 2.313, 10.361], [9.523, 3.185, 6.692], [3.547, 6.401, 5.932]]}}, "structure_relaxed_by_dft": {"cubic_cell_side_angstrom": 10.502, "positions_angstrom": {"Al": [[6.762, 0.012, 4.363], [6.948, 8.965, 1.344], [7.905, 1.587, 1.674], [0.145, 7.969, 8.612], [5.132, 1.841, 2.498], [3.787, 9.919, 1.106], [8.391, 7.257, 3.801], [4.211, 4.507, 0.654], [6.114, 0.141, 7.256], [0.354, 0.662, 1.707], [7.944, 6.86, 9.771]], "Ga": [[1.706, 3.365, 2.859], [9.369, 2.666, 9.568], [2.603, 10.187, 3.642], [0.079, 6.486, 5.714], [4.097, 4.458, 3.882], [6.696, 7.706, 6.714], [9.297, 9.789, 10.187], [9.025, 9.165, 6.211], [5.639, 2.897, 5.708], [10.431, 5.502, 10.473], [9.872, 0.682, 4.302], [6.072, 2.38, 9.835], [1.276, 8.272, 0.86], [4.954, 7.364, 0.288], [7.349, 4.954, 1.719], [2.488, 6.697, 8.809], [7.205, 4.706, 7.823], [4.031, 3.949, 8.034], [9.03, 4.008, 3.782], [2.989, 9.499, 6.395], [0.869, 6.154, 3.159], [2.522, 2.209, 5.973], [0.416, 0.62, 7.618], [4.739, 8.135, 3.662], [3.844, 10.378, 8.866]], "O": [[4.619, 4.58, 5.713], [1.62, 1.981, 1.712], [9.695, 4.875, 5.573], [0.611, 6.171, 8.892], [10.164, 7.255, 3.997], [7.781, 10.363, 0.612], [4.291, 9.049, 10.126], [9.339, 7.863, 9.868], [6.278, 1.081, 5.742], [3.187, 4.367, 2.151], [0.337, 3.704, 10.302], [5.769, 3.984, 8.838], [3.95, 0.543, 2.52], [5.126, 6.956, 6.917], [2.501, 7.767, 7.09], [1.749, 6.042, 4.865], [5.236, 2.968, 3.819], [3.681, 6.151, 10.25], [2.528, 3.311, 4.47], [0.893, 0.186, 3.358], [1.689, 8.285, 9.577], [7.424, 6.488, 8.142], [3.148, 0.734, 10.406], [0.0, 9.548, 1.088], [0.078, 1.221, 10.293], [5.895, 9.055, 4.671], [2.926, 5.307, 7.602], [7.263, 3.629, 6.337], [0.874, 6.512, 1.335], [7.851, 3.296, 2.403], [6.704, 7.837, 10.468], [8.424, 10.087, 4.593], [0.195, 4.411, 2.895], [4.33, 6.36, 3.923], [10.201, 7.777, 6.91], [5.18, 2.754, 0.955], [4.621, 9.727, 7.281], [4.104, 2.441, 6.972], [9.43, 2.446, 4.804], [10.081, 9.718, 8.528], [2.86, 0.558, 5.282], [5.173, 8.66, 1.87], [2.236, 0.128, 7.85], [7.801, 2.38, 0.011], [1.011, 2.485, 7.041], [3.286, 3.584, 9.796], [8.527, 5.516, 0.304], [9.409, 1.255, 2.428], [8.914, 4.155, 8.404], [3.161, 8.656, 4.603], [9.266, 1.649, 7.947], [6.6, 0.841, 2.742], [8.06, 7.527, 5.498], [7.831, 8.184, 2.519], [2.555, 8.982, 1.947], [7.396, 9.399, 7.26], [8.028, 5.582, 3.352], [10.461, 10.403, 5.968], [5.669, 5.48, 1.14], [5.666, 0.944, 8.804]], "Sn": [[1.851, 2.288, 10.262], [9.515, 3.204, 6.666], [3.532, 6.4, 5.923]]}}, "run_times": ["melt and quench on the learned potential PET-MAD-S 1.6 (with VASP's single points, to correct its pressure), 6 runs (96 to 101 atoms): 2,041 to 4,672 s each on 16 vCPUs (AMD EPYC, Intel Xeon).", "r²SCAN+rVV10 relaxation in VASP, 6 runs (96 to 101 atoms): 486 to 1,425 s each on 16 vCPUs (AMD EPYC, Intel Xeon).", "r²SCAN response to a field in VASP, 4 runs (96 to 101 atoms): 906 to 1,727 s each on 16 vCPUs (AMD EPYC, Intel Xeon).", "r²SCAN+rVV10 force constants in VASP, 4 runs (96 to 101 atoms): 1,015 to 2,172 s each on 16 vCPUs (AMD EPYC, Intel Xeon).", "r²SCAN+rVV10 elastic constants in VASP, 5 runs (96 to 101 atoms): 1,501 to 2,741 s each on 16 vCPUs (AMD EPYC, Intel Xeon).", "HSE06 levels in VASP, 4 runs (96 to 101 atoms): 184 to 368 s each on 16 vCPUs (AMD EPYC, Intel Xeon).", "r²SCAN optical spectrum in VASP, 4 runs (96 to 101 atoms): 1,114 to 1,791 s each on 16 vCPUs (AMD EPYC, Intel Xeon).", "r²SCAN+rVV10 elastic constants in VASP, with no result: 1,768 s on 16 vCPUs (Intel Xeon)."]}